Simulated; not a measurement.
{"formula": "K3Na(SeO4)2", "space_group": "P-3m1", "property": "phonon spectrum", "method": {"name": "harmonic phonons by finite displacements in r²SCAN", "program": "Our DFT code for the forces and phonopy 4.13 for the interpolation, with our own scripts for the force constants and sums", "known_error": "In our tests of r²SCAN, 11 of 136 crystals with a measured structure had an imaginary mode, and in 7 crystals whose lowest mode was at 20i to 73i cm⁻¹, VASP's lay within 9 cm⁻¹ of it."}, "notes": ["The force constants are from frozen waves at 4 distinct wavevectors, on a superlattice that is at least 11 Å across.", "The LO–TO splitting is from Born charges and ε∞ found by perturbation theory in our DFT code with r²SCAN.", "The optical frequencies at Γ are without the shift of the longitudinal modes.", "The zone's boundary is listed only where a wave doubles the cell.", "The dispersion's lines are in the reciprocal axes of the conventional cell, and run from Γ up to the wave that doubles the primitive cell. A point with * is interpolated, which is least sure for the lowest branches, and can make a real mode imaginary. At ζ = 0 the longitudinal modes have their shift for that direction.", "A negative frequency is an imaginary one.", "The remaining notes are on the crystal's structure and ground state.", "A measured crystal that otherwise matches it is reported with a distortion to a lower symmetry, which the calculated one lacks.", "The gap in r²SCAN is typically 20 to 30% too narrow, by our tests."], "caution": "Some of these results are doubtful; see the notes after them.", "values": {"has_imaginary_modes": true, "most_imaginary_frequency_cm-1": -36, "most_imaginary_at": "A", "highest_frequency_cm-1": 963, "optical_frequencies_at_gamma_cm-1": [37, 37, 58, 58, 88, 104, 106, 106, 106, 109, 109, 125, 125, 131, 132, 132, 164, 168, 193, 193, 215, 323, 323, 329, 329, 396, 396, 401, 404, 404, 433, 850, 850, 851, 856, 858, 858, 921, 928], "highest_longitudinal_frequency_at_gamma_cm-1": 963, "frequencies_at_zone_boundary_cm-1": {"A": [-36, -36, 45, 45, 58, 58, 88, 96, 100, 102, 102, 104, 113, 113, 127, 127, 131, 131, 144, 161, 176, 195, 195, 232, 323, 323, 327, 327, 398, 398, 403, 403, 428, 437, 850, 850, 855, 856, 859, 859, 929, 963], "L": [42, 65, 74, 76, 76, 80, 98, 98, 105, 113, 114, 115, 115, 118, 120, 126, 127, 134, 142, 161, 169, 195, 196, 209, 322, 323, 326, 342, 397, 400, 402, 404, 425, 430, 850, 850, 851, 860, 876, 892, 925, 928], "M": [45, 48, 54, 66, 72, 77, 82, 99, 100, 107, 110, 118, 122, 122, 126, 131, 131, 132, 134, 163, 170, 195, 197, 218, 315, 324, 330, 338, 393, 409, 410, 415, 420, 421, 849, 850, 852, 861, 871, 909, 916, 920]}, "dispersion_cm-1": {"(ζ, 0, 0)": {"ζ = 0": [0, 0, 0, 37, 49, 58, 58, 88, 104, 105, 105, 106, 109, 110, 125, 131, 132, 132, 153, 164, 168, 193, 215, 224, 323, 323, 329, 329, 396, 401, 404, 404, 423, 433, 850, 850, 851, 856, 858, 907, 921, 928], "ζ = 1/4*": [35, 35, 44, 58, 66, 72, 82, 86, 96, 98, 102, 115, 115, 122, 127, 127, 128, 130, 146, 166, 167, 195, 207, 221, 319, 324, 330, 333, 394, 403, 408, 410, 423, 428, 847, 850, 854, 860, 863, 908, 919, 924], "ζ = 1/2": [45, 48, 54, 66, 72, 77, 82, 99, 100, 107, 110, 118, 122, 122, 126, 131, 131, 132, 134, 163, 170, 195, 197, 218, 315, 324, 330, 338, 393, 409, 410, 415, 420, 421, 849, 850, 852, 861, 871, 909, 916, 920]}, "(ζ, ζ, 0)": {"ζ = 0": [0, 0, 0, 37, 49, 58, 58, 88, 104, 105, 105, 106, 109, 110, 125, 131, 132, 132, 153, 164, 168, 193, 215, 224, 323, 323, 329, 329, 396, 401, 404, 404, 423, 433, 850, 850, 851, 856, 858, 907, 921, 928], "ζ = 1/3*": [36, 58, 58, 72, 72, 86, 95, 95, 102, 106, 106, 113, 120, 123, 123, 130, 135, 136, 136, 164, 164, 199, 205, 205, 316, 325, 325, 340, 391, 411, 413, 413, 422, 422, 850, 850, 859, 859, 869, 908, 917, 917], "ζ = 1/2": [45, 48, 54, 66, 72, 77, 82, 99, 100, 107, 110, 118, 122, 122, 126, 131, 131, 132, 134, 163, 170, 195, 197, 218, 315, 324, 330, 338, 393, 409, 410, 415, 420, 421, 849, 850, 852, 861, 871, 909, 916, 920]}, "(0, 0, ζ)": {"ζ = 0": [0, 0, 0, 37, 37, 58, 58, 88, 104, 105, 105, 106, 109, 109, 125, 125, 132, 132, 135, 168, 180, 193, 193, 246, 323, 323, 329, 329, 396, 396, 404, 404, 433, 433, 850, 850, 855, 856, 858, 858, 928, 963], "ζ = 1/4*": [-18, -18, 27, 27, 55, 65, 65, 88, 100, 100, 104, 112, 113, 113, 125, 125, 132, 132, 139, 161, 180, 194, 194, 240, 323, 323, 328, 328, 397, 397, 404, 404, 430, 436, 850, 850, 855, 856, 859, 859, 929, 963], "ζ = 1/2": [-36, -36, 45, 45, 58, 58, 88, 96, 100, 102, 102, 104, 113, 113, 127, 127, 131, 131, 144, 161, 176, 195, 195, 232, 323, 323, 327, 327, 398, 398, 403, 403, 428, 437, 850, 850, 855, 856, 859, 859, 929, 963]}}, "density_of_states": {"bin_width_cm-1": 50, "percent_of_modes": [4, 16, 25, 8, 4, 0, 10, 4, 11, 0, 0, 0, 0, 0, 0, 0, 2, 11, 5, 0], "percent_imaginary": 0.3}, "mean_frequency_cm-1": null, "zero_point_energy_meV_per_atom": null, "vibrational_entropy_J_per_K_mol_atoms": null, "isochoric_heat_capacity_J_per_K_mol_atoms": null}, "structure": {"cell": {"a": 5.84, "c": 7.478}, "sites": [["K", "1a", 0, 0, 0], ["K", "2d", "1/3", "2/3", 0.3373], ["Na", "1b", 0, 0, 0.5], ["Se", "2d", "1/3", "2/3", 0.778], ["O", "2d", "1/3", "2/3", 0.9956], ["O", "6i", 0.181, 0.819, 0.698]], "relaxed_in": "r²SCAN", "starting_structure": "a calculated one from the Materials Project"}, "ground_state": {"method": "r²SCAN", "program": "our DFT code", "energy_above_hull_meV_per_atom": 0, "magnetic_order": "none"}, "notes_on_the_results": {"notes": ["There are imaginary modes at 1 of the 4 wavevectors that were calculated. The lowest calculated mode is 36i cm⁻¹ at A. It has 64% of its kinetic energy on O and 33% on K. So the crystal would distort at 0 K, unless zero-point motion prevents it. Heat can make such a structure stable, which harmonic phonons can't show.", "The sums over the modes don't count as values, since they need every mode to be real. With every imaginary mode, which is 0.3% of all, taken as a real one of the same size, the sums over the zone give a mean frequency of 324 cm⁻¹, a zero-point energy of 60.2 meV per atom, and at 298 K an entropy of 27.6 and a heat capacity of 19.6 J/(K·mol of atoms). The lowest gap in the spectrum runs from 153 to 159 cm⁻¹."]}, "run_times": {"this_property": ["Our DFT code, r²SCAN single point, 15 runs (14 atoms, 4×4×4 k-mesh): 10 to 27 s each on 4 vCPUs (AMD EPYC), summing to 5.1 min.", "Our DFT code, r²SCAN single point, 34 runs (28 atoms, 32 k-points): 9 to 19 s each on 16 vCPUs (AMD EPYC), summing to 8.2 min.", "Our DFT code, r²SCAN DFPT permittivity and Born charges with their ground state (14 atoms, 48 k-points, further k-points of its own for the field's response): 12 s on 16 vCPUs (AMD EPYC).", "phonopy, phonon spectrum and thermal properties from given force constants (14 atoms): 4 s on 4 vCPUs (AMD EPYC).", "phonopy, phonon density of states from given force constants (14 atoms): 2 s on 4 vCPUs (AMD EPYC).", "phonopy, phonon dispersion from given force constants (14 atoms): 2 s on 4 vCPUs (AMD EPYC).", "Together these used 2.6 vCPU-hours."]}}